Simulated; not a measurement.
{"formula": "Gd2Cu(SO4)2(TeO3)2", "space_group": "P-1", "property": "magnetic ground state among collinear orders", "method": {"name": "r²SCAN", "program": "dft", "known_error": "On compounds whose moments are Gd's in our tests, it told rightly whether a magnet has a net moment or is an antiferromagnet in 74 of 88, and gave a net moment to 14 of the 68 antiferromagnets. Its competing phases and elements may have used one too. Put on one zero, their energies agreed within 0.13 meV per atom in nine of ten, but about one magnetic run in fifty ended in another state."}, "notes": ["The moments are spins alone, and a site's is that within a sphere whose radius is about 0.4 of its atom's shortest bond.", "A label such as O4 counts that element's sites, in the structure's order.", "The values with spin–orbit coupling rest on a further run, with no atom moved and the spins started along c. All the others leave it out."], "caution": "Some of these results are doubtful; see the notes after them.", "values": {"magnetic_order": "antiferromagnetic", "kind_of_order_is_decided_in_this_method": true, "net_moment_μB_per_formula_unit": 0.0, "site_moments_μB": {"Gd": [6.87, -6.87], "Cu": [0.69, -0.69], "O4": [0.07, -0.07], "O6": [0.06, -0.06]}, "with_spin_orbit": {"sizes_of_spin_moments_μB": {"Gd": 6.84, "Cu": 0.69}}, "without_it_on_the_same_k_points": {"sizes_of_spin_moments_μB": {"Gd": 6.87, "Cu": 0.69}}, "list_of_orders": [{"order": "the ground state's order (spins opposed in all of the Cu–Cu pairs at 5.19 Å, all of the Gd–Gd pairs at 3.83 Å, none at 4.25 Å and none of the Cu–Gd pairs at 3.41 Å)", "energy_meV_per_magnetic_atom": -1.2}, {"order": "spins opposed in all of the Cu–Cu pairs at 5.19 Å, all of the Gd–Gd pairs at 3.83 Å, all at 4.25 Å and none of the Cu–Gd pairs at 3.41 Å", "energy_meV_per_magnetic_atom": -1.1}, {"order": "spins opposed in all of the Cu–Cu pairs at 5.19 Å, none of the Gd–Gd pairs at 3.83 Å, none at 4.25 Å and none of the Cu–Gd pairs at 3.41 Å", "energy_meV_per_magnetic_atom": -1.0}, {"order": "parallel spins", "energy_meV_per_magnetic_atom": 0}, {"order": "Cu opposed to Gd (spins opposed in none of the Cu–Cu pairs at 5.19 Å, none of the Gd–Gd pairs at 3.83 Å, none at 4.25 Å and all of the Cu–Gd pairs at 3.41 Å)", "energy_meV_per_magnetic_atom": 0.8}]}, "structure": {"cell": {"a": 5.19, "b": 7.913, "c": 8.203, "alpha": 62.19, "beta": 74.17, "gamma": 85.37}, "sites": [["Gd", "2i", 0.0676, 0.25, 0.5203], ["Cu", "1a", 0, 0, 0], ["Te", "2i", 0.4923, 0.7298, 0.1504], ["S", "2i", 0.256, 0.7452, 0.753], ["O", "2i", 0.1387, 0.7444, 0.9365], ["O", "2i", 0.1493, 0.5835, 0.7422], ["O", "2i", 0.1791, 0.9191, 0.595], ["O", "2i", 0.2539, 0.9281, 0.1534], ["O", "2i", 0.2584, 0.5613, 0.3861], ["O", "2i", 0.2703, 0.1858, 0.7606], ["O", "2i", 0.4499, 0.2605, 0.2822]], "relaxed_in": "r²SCAN", "starting_structure": "a measured one from the Crystallography Open Database"}, "ground_state": {"method": "r²SCAN", "program": "dft", "energy_above_hull_meV_per_atom": 0}, "notes_on_the_results": {"notes": ["By their coarse meshes of k-points, the list's energies can be several meV off.", "Cu spins are opposed in all of the Cu–Cu pairs at 5.19 Å. Gd spins are opposed in all of the Gd–Gd pairs at 3.83 Å and in none at 4.25 Å. The spins form (110) layers 1.3 to 1.4 Å apart, three up and three down.", "This is the lowest state found from 17 collinear starts. The list's distances and energies, per Gd or Cu atom, are from rougher runs with fewer k-points, on the structure relaxed from parallel spins. With the full k-points, and relaxed only where that promised a gain, this state lies 1.2 meV per Gd or Cu atom below parallel spins. Relaxing this order promised next to no gain, so its structure is the one to which the parallel start relaxed. The list leaves out further states, from −0.9 up.", "Without a U, the gap in r²SCAN of a compound with moments on an open d shell can be several times too narrow."]}}